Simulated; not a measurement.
{"material": "amorphous Zr₀.₆Zn₀.₄O₁.₆ on GaN", "family": "amorphous insulators on GaN and silicon carbide", "design": {"channel": "GaN", "host": "Zr", "guest": "Zn", "share": 0.4, "nitrogen": 0}, "what": "one cell of amorphous Zr₀.₆Zn₀.₄O₁.₆", "formula": "Zn17Zr25O67", "method": "Quenched from the melt with the learned potential PET-MAD, which also gave the vibrations, and relaxed with its cell in r²SCAN (our DFT code). The gap with vibrations is from one snapshot, so its difference from the gap at rest is noisy. A gap is at Γ. It passes over one filled level for every 20 anions, and up to as many empty ones that are spread over fewer than ten atoms. The optical permittivity is from r²SCAN in VASP.", "check_against_measurements": {"summary": "Barriers for holes were compared with 18 photoemission values from three groups, mostly of simple oxides on GaN. A change of insulator within one group's values was 0.63 eV off, against 1.03 eV for predicting no change, but among the metal oxides alone it was hardly better than predicting no change. Barriers for electrons failed the same check (1.6 eV off, no better than no change), and oxynitrides, the interface's own dipole and the other properties are unchecked.", "properties": {"barrier for holes": {"bar": "missed, with an error in a change of 0.63 eV, where 0.5 was allowed and predicting no change gives 1.03", "least_change_taken_as_resolved": "0.65 eV"}}, "failed": {"barrier for electrons": "an error in a change of 1.63 eV, against a bar of 0.50 and 1.60 for predicting no change"}}, "known_limit": "Against 12 measured cases on GaN and SiC, ten of this method's conduction edges were within about 0.8 eV, as often high as low. MgO's was about 3 eV too low, and that of an oxide of Al and Ti 1.5 eV too high. So a change in the barrier for electrons between insulators was no better than predicting none.", "caveats": ["By our own rule, a cell is partly crystallised if its cations' strongest Bragg peak is over half a perfect crystal's. Glassy ones have 0.15 to 0.4 of it, and some lie between.", "The hybrid's gaps of these glasses can miss those of real films by about 2 eV either way. Silica's is 9.9 eV against a measured 8.9 (Afanas'ev and Stesmans, 2000), and MgO's barriers on GaN are 2.3 eV for holes and 0.1 for electrons, against a measured 1.2 and 2.8 (Supardan and colleagues, 2019)."], "quench_ps": 14.7, "partly_crystallised": false, "density_g_cm3": 5.382, "optical_permittivity_zz": 4.297, "gap_ev": {"r2scan": 3.848, "hse06": 5.038, "dielectric_dependent_pbe0": 5.612, "dielectric_dependent_pbe0_with_vibrations": 5.401}, "cations": {"Zn": {"anions_around": 4.235, "median_bond_angstrom": 1.993}, "Zr": {"anions_around": 6.32, "median_bond_angstrom": 2.114}}, "largest_force_left_ev_angstrom": 0.056, "structure_from_learned_potential": {"lattice_angstrom": [[11.139, 0.0, 0.0], [0.0, 11.139, 0.0], [0.0, 0.0, 11.139]], "sites_fractional": [["Zn", 0.8005, 0.5806, 0.0521], ["O", 0.8049, 0.8716, 0.0068], ["O", 0.3003, 0.6141, 0.4222], ["Zr", 0.4002, 0.9398, 0.5551], ["Zr", 0.0105, 0.2234, 0.5682], ["O", 0.2864, 0.92, 0.0501], ["O", 0.1825, 0.2251, 0.0871], ["Zr", 0.9622, 0.7799, 0.9437], ["Zr", 0.1643, 0.7459, 0.417], ["O", 0.3623, 0.76, 0.8557], ["O", 0.8751, 0.6265, 0.8911], ["O", 0.9148, 0.2239, 0.1101], ["O", 0.844, 0.2049, 0.6372], ["Zr", 0.9004, 0.5141, 0.4583], ["O", 0.6223, 0.5718, 0.0083], ["Zr", 0.2176, 0.7071, 0.7405], ["Zr", 0.6273, 0.487, 0.3561], ["Zr", 0.6611, 0.7843, 0.4327], ["O", 0.9188, 0.9805, 0.1941], ["O", 0.2378, 0.482, 0.2273], ["O", 0.5138, 0.4395, 0.5075], ["O", 0.6908, 0.0642, 0.1126], ["O", 0.3276, 0.1058, 0.5244], ["Zr", 0.9271, 0.5179, 0.7537], ["Zr", 0.9469, 0.843, 0.5945], ["O", 0.9374, 0.6837, 0.1221], ["Zn", 0.2536, 0.7479, 0.0306], ["O", 0.3638, 0.2508, 0.3263], ["O", 0.0813, 0.1789, 0.4082], ["O", 0.031, 0.9589, 0.9805], ["O", 0.2792, 0.8913, 0.4138], ["Zr", 0.8272, 0.2958, 0.2586], ["Zr", 0.443, 0.6151, 0.5616], ["Zr", 0.7867, 0.2474, 0.807], ["Zr", 0.2132, 0.3957, 0.7049], ["Zn", 0.7193, 0.2179, 0.5181], ["Zn", 0.2294, 0.4961, 0.0151], ["O", 0.8904, 0.6487, 0.6121], ["O", 0.7631, 0.3808, 0.4333], ["O", 0.9233, 0.3679, 0.8567], ["O", 0.2229, 0.0893, 0.8877], ["Zn", 0.3194, 0.2348, 0.947], ["O", 0.6254, 0.2521, 0.7121], ["O", 0.7342, 0.0751, 0.8733], ["Zr", 0.5911, 0.9118, 0.1399], ["Zn", 0.1573, 0.0495, 0.0676], ["O", 0.2125, 0.9067, 0.7574], ["O", 0.5357, 0.8755, 0.9699], ["O", 0.4267, 0.33, 0.0531], ["Zn", 0.3056, 0.3256, 0.1822], ["Zn", 0.8629, 0.8153, 0.1976], ["O", 0.9577, 0.411, 0.3092], ["Zn", 0.0305, 0.5467, 0.2056], ["O", 0.451, 0.117, 0.9197], ["O", 0.4671, 0.0256, 0.2174], ["Zn", 0.1895, 0.4657, 0.3943], ["O", 0.0138, 0.0238, 0.6034], ["O", 0.0113, 0.8599, 0.4078], ["O", 0.6627, 0.755, 0.8111], ["O", 0.4975, 0.4825, 0.2263], ["Zr", 0.3203, 0.9123, 0.235], ["Zr", 0.3588, 0.9522, 0.8734], ["O", 0.7541, 0.4662, 0.7095], ["O", 0.6045, 0.6937, 0.5802], ["O", 0.2293, 0.3595, 0.5194], ["Zr", 0.5249, 0.6767, 0.8941], ["O", 0.6807, 0.302, 0.9579], ["Zr", 0.3805, 0.6212, 0.2445], ["Zn", 0.6874, 0.9107, 0.8631], ["O", 0.2219, 0.7465, 0.2307], ["O", 0.3798, 0.3004, 0.6967], ["O", 0.9866, 0.4106, 0.5881], ["O", 0.1647, 0.0244, 0.2492], ["O", 0.5335, 0.9093, 0.4481], ["Zr", 0.5904, 0.403, 0.0816], ["O", 0.1303, 0.7197, 0.9151], ["Zn", 0.6015, 0.1464, 0.989], ["Zn", 0.5834, 0.4173, 0.7039], ["O", 0.1156, 0.2188, 0.7087], ["Zn", 0.5291, 0.1677, 0.2963], ["O", 0.7591, 0.6137, 0.3939], ["Zn", 0.4858, 0.1623, 0.7502], ["O", 0.0574, 0.4645, 0.0561], ["O", 0.9553, 0.8672, 0.7769], ["O", 0.1066, 0.5452, 0.7583], ["O", 0.6367, 0.2905, 0.2377], ["Zr", 0.9917, 0.0304, 0.3456], ["O", 0.3574, 0.77, 0.6121], ["O", 0.5133, 0.563, 0.757], ["Zr", 0.0435, 0.3021, 0.99], ["O", 0.7515, 0.4658, 0.18], ["O", 0.4609, 0.9911, 0.7202], ["O", 0.9517, 0.1486, 0.8864], ["O", 0.3557, 0.6072, 0.0481], ["Zr", 0.0788, 0.0322, 0.7872], ["O", 0.2107, 0.3665, 0.8924], ["O", 0.4536, 0.7888, 0.197], ["Zn", 0.2414, 0.1348, 0.3714], ["O", 0.3042, 0.5519, 0.6698], ["O", 0.1129, 0.7485, 0.593], ["Zn", 0.7211, 0.645, 0.6932], ["O", 0.5613, 0.1868, 0.4691], ["O", 0.0517, 0.5992, 0.3825], ["O", 0.8523, 0.1542, 0.3777], ["Zr", 0.4064, 0.2747, 0.5139], ["O", 0.522, 0.6449, 0.379], ["O", 0.7024, 0.8238, 0.2525], ["Zr", 0.8644, 0.0506, 0.026], ["O", 0.7891, 0.8705, 0.5224]]}, "structure_after_r2scan": {"lattice_angstrom": [[11.155, -0.2, 0.175], [-0.2, 11.015, 0.046], [0.175, 0.046, 11.217]], "sites_fractional": [["Zn", 0.7976, 0.5786, 0.0509], ["O", 0.8011, 0.8673, 0.0158], ["O", 0.3073, 0.6096, 0.4232], ["Zr", 0.4086, 0.9496, 0.5479], ["Zr", 0.0199, 0.2283, 0.5749], ["O", 0.2869, 0.9078, 0.0418], ["O", 0.1708, 0.2269, 0.0827], ["Zr", 0.9643, 0.7754, 0.9468], ["Zr", 0.1818, 0.7523, 0.429], ["O", 0.3681, 0.7556, 0.8406], ["O", 0.8756, 0.6212, 0.8929], ["O", 0.9063, 0.2322, 0.1066], ["O", 0.8479, 0.2069, 0.6348], ["Zr", 0.9001, 0.5164, 0.4522], ["O", 0.6197, 0.5688, 0.0073], ["Zr", 0.2172, 0.7071, 0.744], ["Zr", 0.6303, 0.5005, 0.3521], ["Zr", 0.6705, 0.797, 0.432], ["O", 0.9209, 0.9826, 0.2051], ["O", 0.2386, 0.4779, 0.2308], ["O", 0.5076, 0.4459, 0.5039], ["O", 0.6976, 0.0649, 0.1096], ["O", 0.314, 0.1043, 0.5314], ["Zr", 0.9239, 0.5198, 0.7487], ["Zr", 0.9571, 0.8398, 0.5984], ["O", 0.9417, 0.6818, 0.1218], ["Zn", 0.2406, 0.7343, 0.0441], ["O", 0.3531, 0.2414, 0.329], ["O", 0.0565, 0.1552, 0.4127], ["O", 0.0303, 0.9551, 0.9853], ["O", 0.2965, 0.8995, 0.4026], ["Zr", 0.8144, 0.2974, 0.2544], ["Zr", 0.4477, 0.6216, 0.5614], ["Zr", 0.7834, 0.2483, 0.8042], ["Zr", 0.2208, 0.3963, 0.7128], ["Zn", 0.7121, 0.224, 0.523], ["Zn", 0.2552, 0.4785, 0.0266], ["O", 0.8813, 0.6568, 0.6139], ["O", 0.752, 0.3866, 0.4289], ["O", 0.9211, 0.3682, 0.8541], ["O", 0.2284, 0.0873, 0.888], ["Zn", 0.3191, 0.2304, 0.9506], ["O", 0.6288, 0.2475, 0.7034], ["O", 0.7395, 0.0745, 0.8744], ["Zr", 0.6033, 0.9019, 0.1314], ["Zn", 0.1561, 0.0461, 0.0694], ["O", 0.2118, 0.903, 0.7618], ["O", 0.5384, 0.8706, 0.9646], ["O", 0.4072, 0.3438, 0.0549], ["Zn", 0.2848, 0.3097, 0.1923], ["Zn", 0.8668, 0.8121, 0.194], ["O", 0.9494, 0.4153, 0.3036], ["Zn", 0.0429, 0.5491, 0.2065], ["O", 0.4537, 0.1172, 0.9188], ["O", 0.4811, 0.0227, 0.2035], ["Zn", 0.1873, 0.4684, 0.401], ["O", 0.0134, 0.0269, 0.6208], ["O", 0.0386, 0.8685, 0.4219], ["O", 0.67, 0.7507, 0.8147], ["O", 0.4981, 0.4843, 0.2308], ["Zr", 0.3279, 0.9158, 0.2216], ["Zr", 0.3591, 0.9473, 0.8707], ["O", 0.7514, 0.4604, 0.714], ["O", 0.6071, 0.714, 0.5829], ["O", 0.2108, 0.3509, 0.5243], ["Zr", 0.5224, 0.6752, 0.8965], ["O", 0.6693, 0.3039, 0.9523], ["Zr", 0.3856, 0.6222, 0.2461], ["Zn", 0.6968, 0.908, 0.8621], ["O", 0.2289, 0.7421, 0.2342], ["O", 0.3861, 0.305, 0.6906], ["O", 0.9752, 0.4159, 0.5816], ["O", 0.1931, 0.0294, 0.2351], ["O", 0.5506, 0.9245, 0.4452], ["Zr", 0.5802, 0.3999, 0.0821], ["O", 0.1307, 0.7165, 0.918], ["Zn", 0.6031, 0.139, 0.9899], ["Zn", 0.5746, 0.4109, 0.7003], ["O", 0.1167, 0.2246, 0.7179], ["Zn", 0.5259, 0.1587, 0.2995], ["O", 0.7654, 0.6248, 0.3964], ["Zn", 0.482, 0.1643, 0.7487], ["O", 0.0691, 0.4694, 0.0561], ["O", 0.9574, 0.8606, 0.7812], ["O", 0.1052, 0.5393, 0.7565], ["O", 0.6286, 0.2825, 0.2239], ["Zr", 0.9357, 0.0186, 0.3745], ["O", 0.3477, 0.7763, 0.5913], ["O", 0.5192, 0.564, 0.7517], ["Zr", 0.0417, 0.3106, 0.987], ["O", 0.7424, 0.4714, 0.1835], ["O", 0.4602, 0.9921, 0.7143], ["O", 0.9569, 0.1466, 0.8909], ["O", 0.3649, 0.6138, 0.0471], ["Zr", 0.0803, 0.0331, 0.7944], ["O", 0.2187, 0.3678, 0.8922], ["O", 0.464, 0.7855, 0.1921], ["Zn", 0.222, 0.1124, 0.3819], ["O", 0.3089, 0.5565, 0.6709], ["O", 0.1107, 0.7432, 0.5999], ["Zn", 0.7101, 0.6372, 0.6937], ["O", 0.5496, 0.1874, 0.4705], ["O", 0.0601, 0.6018, 0.3851], ["O", 0.814, 0.1552, 0.3738], ["Zr", 0.3977, 0.2756, 0.5046], ["O", 0.5301, 0.6563, 0.38], ["O", 0.7061, 0.821, 0.2514], ["Zr", 0.8684, 0.0525, 0.032], ["O", 0.8201, 0.8992, 0.4871]]}, "run_times": ["r²SCAN and HSE06 on the channel's crystal in our DFT code (4 atoms): 11 s on 16 vCPUs (Intel Xeon).", "melt, quench and vibrations of the glass with PET-MAD, 6 runs (109 atoms): 2,096 to 2,521 s each on 4 vCPUs (AMD EPYC).", "r²SCAN relaxation of the glass in our DFT code, 6 runs (109 atoms): 171 to 1,187 s each on 16 vCPUs (AMD EPYC, Intel Xeon).", "levels of the glass in our DFT code, once with HSE06 and twice with dielectric-dependent PBE0, 6 runs (109 atoms): 314 to 492 s each on 16 vCPUs (AMD EPYC, Intel Xeon).", "melt and quench of the insulator on the channel with PET-MAD, 10 runs (294 atoms): 824 to 2,091 s each on 16 vCPUs (AMD EPYC, Intel Xeon).", "r²SCAN relaxation of the stack in our DFT code, 10 runs (384 atoms): 339 to 1,074 s each on 16 vCPUs (AMD EPYC, Intel Xeon)."]}